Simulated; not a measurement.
{"formula": "Zn8As5P", "space_group": "F-43m", "property": "plasma frequency and Fermi velocity", "method": {"name": "r²SCAN", "program": "The DFT code and BoltzTraP2 26.3.1", "known_error": "In our tests on 28 metals, its plasma frequencies missed the measured ones by 13% in the median and were mostly too high, most of all in the magnets Fe and FeSn, at 1.7 and 2.6 times the measured."}, "notes": ["BoltzTraP2 interpolated the bands from 35 irreducible k-points. The sums over the Fermi surface are at 300 K, without spin–orbit coupling. The plasma frequency is Drude's, unscreened. All electrons are taken to have one mean free path λ, which isn't calculated. Correlations that make electrons heavier are left out."], "structure": {"cell": {"a": 10.421}, "sites": [["Zn", "16e", 0.3785, 0.3785, 0.3785], ["Zn", "16e", 0.867, 0.867, 0.867], ["As", "4a", 0, 0, 0], ["As", "16e", 0.6235, 0.6235, 0.6235], ["P", "4c", 0.25, 0.25, 0.25]], "relaxed_in": "r²SCAN", "starting_structure": "a calculated one from the Alexandria database"}, "values": {"plasma_frequency_eV": 3.03, "rms_fermi_velocity_1e5_m_per_s": 4.32, "resistivity_times_mean_free_path_1e-16_ohm_m2": 25.2}, "ground_state": {"method": "r²SCAN", "program": "dft", "energy_above_hull_meV_per_atom": 91, "magnetic_order": "none"}, "notes_on_the_results": {"notes": ["On their own k-mesh, these sums have 0.38 states per eV and atom at the Fermi level."]}, "run_times": {"this_property": ["r²SCAN single point with band energies, 2 runs (14 atoms, 6×6×6 k-mesh): 28 s (bands at 20 k-points) and 44 s (bands at 35 k-points) on 4 vCPUs (Intel Xeon).", "r²SCAN single point with band energies (14 atoms, 6×6×6 k-mesh, bands at 320 k-points): 50 s on 16 vCPUs (Intel Xeon).", "BoltzTraP2, band interpolation and Boltzmann transport, 2 runs (14 atoms, 3 bands): 4 s (20 irreducible k-points) and 6 s (35 irreducible k-points) on 4 vCPUs (AMD EPYC).", "Together these used 19 vCPU-minutes."]}}